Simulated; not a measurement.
{"material": "amorphous SiO₂/largely crystalline HfO₂ with an oxide layer of 75% Li and 25% Pb", "family": "dipole layers between amorphous silica and largely crystalline hafnia", "design": {"dopant": "Li", "codopant": "Pb", "share": 25}, "added_cations_1e14_per_cm2": {"Li": 5.44, "Pb": 1.81}, "method": "Learned potentials made this structure. NEP89 quenched the two films, and PET-MAD relaxed them, and then, with every mass set to 25 u, melted the middle of the stack at 5000 K, held it at 3200 K for 4.5 ps, cooled it to 1400 K in 9 ps and then to 100 K, and relaxed it. r²SCAN at 500 eV (PAW, Γ point, dipole correction) then relaxed it for up to 12 steps, towards 0.12 eV/Å. Atoms tagged 0 stayed where the potentials put them, and those tagged 2 moved as one body. The undoped stacks' and crystalline oxides' values were calculated beforehand in the DFT code, with the same PAW files. A threshold shift is the vacuum step of a blank, which is the same stack with a layer of HfO₂, less this stack's.", "check_against_measurements": "This method missed its check: for six elements, differences between mean shifts were 0.32 V off, where 0.25 was allowed and predicting no change gives 0.44. That supports a large change's direction, and not its size. The other quantities are unchecked. No measured shift was compared for Li. No measured shift was compared for Pb.", "limits": "There is no silicon channel, gate metal or fixed charge, and the layer was put at the interface by hand. The potentials have no explicit long-range electrostatics. PET-MAD's energies favour large dipoles more than r²SCAN's do, so it probably exaggerates differences between layers. The slab's free faces can set its gap. The melt's height is fixed by an assumed volume for each oxide, which the added thickness mostly repeats.", "note": "This is one small glass. Its step scatters from glass to glass by 0.6 to 1.2 V, depending on the layer, so only the mean of many is a prediction. A state's shares are as the DFT code divides it among the atoms, and another division would give other shares.", "zero_of_the_shifts": "The blank only adds HfO₂ to HfO₂, which should shift nothing, yet its vacuum step lies 0.26 ± 0.05 V from that of the stack with no layer, for an unknown cause. So the zero of these shifts is unsure by about that much, and those from the blank were mostly more negative than the measured ones.", "threshold_shift_of_all_cells_V": {"mean": -0.996, "standard_error": 0.079, "cells": 126, "mean_from_the_stack_with_no_layer": -0.726}, "r2SCAN": {"vacuum_step_hafnia_less_silica_eV": -1.017, "slab_gap_eV": 3.652, "highest_filled_state_shares": {"O": 0.94, "Si": 0.01, "Hf": 0.04, "Li": 0.02, "Pb": 0.0}, "lowest_empty_state_shares": {"O": 0.39, "Si": 0.0, "Hf": 0.61, "Li": 0.0, "Pb": 0.0}, "threshold_shift_V": -0.01, "largest_force_left_eV_per_angstrom": 0.068, "dopants": {"Li": {"effective_coordination_number": 2.64, "oxygen_bond_angstrom": 1.925, "share_of_its_oxygens_on_Si": 0.38, "share_of_its_oxygens_on_Hf": 0.69}, "Pb": {"effective_coordination_number": 2.74, "oxygen_bond_angstrom": 2.261, "share_of_its_oxygens_on_Si": 0.33, "share_of_its_oxygens_on_Hf": 0.83}}, "Si_O_Si_bridges": 43, "oxygens_on_one_Si": 10, "O_O_bonds": 0}, "structure_from_the_learned_potentials": {"cell_angstrom": [10.5, 10.5, 28.0], "elements": "O Si O Si O O O O O O Si O Si O O O O Si O Si O O O Si O O Si O O O O Si Si Si O O Si O Si O O O O O O O Si Si Si O Si O Si Si O Si O O O O Si O Si Si O O O O O O Si O O Hf O O O O O O O Hf O O Hf O O Hf Hf Hf Hf O O O O O Hf O O O O O Hf O Hf Hf Hf O Hf O Hf Hf O O O Hf O Hf Hf O O O O Hf O O O O O O Hf O O Hf O O Hf O O Hf Hf O O O O Li Pb O Pb O Li Li O O Li Li Li", "tags": "1000110001011011010110111001100111110001110011100010011110000100000001001121121222111222111222112121122121211221121121122122122221122211211222111111111111111", "positions_angstrom": [[1.152, 3.294, 10.319], [8.499, 0.38, 6.496], [6.005, 5.307, 8.088], [9.253, 5.872, 7.031], [7.536, 2.124, 11.921], [7.004, 3.836, 9.97], [2.183, 1.842, 8.277], [8.112, 10.235, 7.939], [0.698, 2.908, 6.356], [6.299, 8.952, 9.292], [9.8, 2.844, 7.203], [9.775, 5.862, 10.604], [1.011, 1.974, 9.402], [5.594, 0.103, 7.47], [2.923, 3.787, 12.187], [5.172, 8.126, 11.467], [1.512, 9.627, 7.945], [6.598, 8.49, 10.813], [10.091, 1.973, 8.54], [9.095, 7.174, 9.907], [4.389, 3.847, 9.86], [7.318, 10.379, 5.484], [6.607, 0.997, 9.8], [4.173, 4.453, 11.352], [5.278, 0.894, 12.163], [7.854, 5.862, 6.199], [1.434, 7.113, 6.182], [9.968, 5.815, 17.001], [2.918, 8.248, 9.892], [1.994, 0.681, 5.916], [9.397, 4.352, 7.57], [8.128, 9.228, 18.046], [1.276, 0.52, 12.082], [1.328, 3.454, 11.935], [9.593, 6.753, 13.201], [3.841, 5.99, 11.083], [5.011, 2.874, 6.281], [5.503, 6.865, 5.981], [4.252, 7.87, 5.988], [7.598, 7.227, 10.66], [8.129, 8.07, 19.196], [1.0, 0.686, 10.419], [9.069, 6.907, 8.294], [4.816, 9.271, 5.273], [9.846, 8.5, 10.285], [2.76, 7.825, 12.542], [7.11, 3.663, 11.585], [2.5, 8.381, 8.337], [2.096, 2.129, 6.672], [8.59, 2.023, 6.474], [3.639, 7.599, 11.247], [5.71, 4.23, 5.7], [5.738, 3.947, 8.964], [9.57, 5.547, 12.179], [8.196, 4.62, 12.282], [6.664, 0.802, 11.439], [0.311, 4.517, 12.588], [1.685, 7.072, 7.801], [0.053, 6.23, 6.063], [9.991, 10.393, 6.19], [1.025, 9.971, 6.415], [5.597, 4.137, 12.153], [6.66, 10.376, 8.651], [6.28, 5.552, 6.487], [3.852, 8.416, 7.455], [5.303, 1.534, 5.399], [3.381, 3.003, 6.247], [5.571, 2.79, 7.826], [1.128, 8.597, 5.587], [0.937, 2.042, 12.638], [5.718, 0.02, 5.846], [2.946, 6.941, 5.496], [9.565, 3.291, 17.766], [4.711, 9.595, 16.884], [6.385, 9.318, 20.907], [2.828, 5.418, 17.159], [1.123, 8.187, 15.393], [6.383, 4.071, 20.909], [1.296, 7.982, 18.247], [8.136, 3.745, 22.72], [8.135, 8.996, 22.72], [4.633, 5.185, 21.202], [0.477, 9.808, 12.739], [1.079, 0.168, 19.058], [10.098, 1.541, 18.588], [9.884, 9.319, 20.904], [1.142, 1.303, 22.667], [8.134, 10.434, 21.194], [1.09, 4.159, 17.346], [2.9, 1.465, 18.557], [8.145, 4.568, 17.156], [9.887, 1.344, 20.713], [4.636, 1.303, 22.667], [2.881, 4.072, 20.909], [4.548, 2.681, 18.896], [1.656, 0.197, 15.129], [4.635, 10.433, 21.195], [4.699, 0.116, 19.078], [1.132, 3.743, 22.727], [10.274, 0.793, 16.8], [2.782, 0.199, 12.553], [6.384, 6.595, 20.718], [2.884, 7.849, 22.299], [8.111, 5.594, 19.015], [2.883, 2.596, 22.294], [4.633, 4.156, 17.365], [9.884, 2.598, 22.295], [8.103, 4.513, 15.203], [0.99, 9.676, 16.8], [1.13, 8.996, 22.721], [1.134, 5.183, 21.202], [9.992, 6.983, 18.606], [5.71, 0.792, 16.754], [2.886, 1.349, 20.707], [6.728, 8.804, 17.333], [2.842, 6.756, 18.617], [4.63, 3.743, 22.723], [6.314, 6.961, 18.616], [2.196, 9.122, 13.994], [9.887, 4.068, 20.908], [8.127, 1.306, 22.664], [1.061, 5.541, 19.104], [1.14, 6.555, 22.671], [1.133, 10.435, 21.194], [6.367, 5.84, 16.994], [2.889, 6.599, 20.715], [2.882, 9.323, 20.912], [9.884, 6.595, 20.717], [8.136, 6.555, 22.673], [6.65, 3.271, 17.666], [6.146, 1.524, 18.542], [6.382, 1.345, 20.708], [4.635, 8.992, 22.72], [6.385, 7.847, 22.299], [8.111, 0.251, 18.772], [1.247, 2.7, 18.815], [9.884, 7.851, 22.296], [4.702, 5.52, 19.067], [4.457, 7.903, 18.112], [6.382, 2.598, 22.292], [8.136, 5.185, 21.2], [4.634, 6.552, 22.677], [2.894, 10.34, 17.318], [2.956, 2.895, 17.014], [4.77, 4.181, 15.388], [0.715, 1.745, 15.307], [6.256, 5.599, 14.529], [4.092, 9.341, 14.996], [4.236, 1.213, 14.018], [9.511, 8.79, 17.325], [9.833, 4.075, 14.508], [10.412, 9.878, 9.394], [7.29, 9.77, 11.61], [0.876, 3.674, 15.475], [9.835, 8.485, 12.21], [2.85, 3.836, 15.188], [10.276, 6.93, 15.008]]}, "structure_after_r2SCAN": {"cell_angstrom": [10.5, 10.5, 28.0], "elements": "O Si O Si O O O O O O Si O Si O O O O Si O Si O O O Si O O Si O O O O Si Si Si O O Si O Si O O O O O O O Si Si Si O Si O Si Si O Si O O O O Si O Si Si O O O O O O Si O O Hf O O O O O O O Hf O O Hf O O Hf Hf Hf Hf O O O O O Hf O O O O O Hf O Hf Hf Hf O Hf O Hf Hf O O O Hf O Hf Hf O O O O Hf O O O O O O Hf O O Hf O O Hf O O Hf Hf O O O O Li Pb O Pb O Li Li O O Li Li Li", "tags": "1000110001011011010110111001100111110001110011100010011110000100000001001121121222111222111222112121122121211221121121122122122221122211211222111111111111111", "positions_angstrom": [[1.177, 3.357, 10.223], [8.499, 0.38, 6.496], [6.005, 5.307, 8.088], [9.253, 5.872, 7.031], [7.437, 2.09, 11.976], [6.994, 3.815, 9.991], [2.183, 1.842, 8.277], [8.112, 10.235, 7.939], [0.698, 2.908, 6.356], [6.265, 8.962, 9.293], [9.8, 2.844, 7.203], [9.695, 5.887, 10.547], [1.006, 2.002, 9.373], [5.594, 0.103, 7.47], [2.95, 3.682, 12.132], [5.074, 8.141, 11.471], [1.512, 9.627, 7.945], [6.504, 8.48, 10.817], [10.091, 1.973, 8.54], [8.987, 7.194, 9.895], [4.383, 3.939, 9.847], [7.318, 10.379, 5.484], [6.616, 0.992, 9.802], [4.172, 4.474, 11.361], [5.139, 0.888, 12.074], [7.854, 5.862, 6.199], [1.434, 7.113, 6.182], [9.326, 6.122, 16.827], [2.877, 8.223, 9.897], [1.994, 0.681, 5.916], [9.397, 4.352, 7.57], [7.508, 9.536, 17.9], [1.084, 0.622, 12.034], [1.332, 3.526, 11.835], [9.467, 6.777, 13.135], [3.737, 6.003, 11.243], [5.011, 2.874, 6.281], [5.503, 6.865, 5.981], [4.252, 7.87, 5.988], [7.484, 7.198, 10.649], [7.511, 8.396, 19.064], [0.924, 0.726, 10.374], [9.069, 6.907, 8.294], [4.816, 9.271, 5.273], [9.662, 8.559, 10.27], [2.613, 7.948, 12.56], [7.122, 3.65, 11.609], [2.5, 8.381, 8.337], [2.096, 2.129, 6.672], [8.59, 2.023, 6.474], [3.528, 7.631, 11.307], [5.71, 4.23, 5.7], [5.738, 3.947, 8.964], [9.606, 5.574, 12.124], [8.342, 4.476, 12.292], [6.57, 0.787, 11.44], [0.496, 4.742, 12.434], [1.685, 7.072, 7.801], [0.053, 6.23, 6.063], [9.991, 10.393, 6.19], [1.025, 9.971, 6.415], [5.614, 4.189, 12.15], [6.66, 10.376, 8.651], [6.28, 5.552, 6.487], [3.852, 8.416, 7.455], [5.303, 1.534, 5.399], [3.381, 3.003, 6.247], [5.571, 2.79, 7.826], [1.128, 8.597, 5.587], [0.76, 2.17, 12.531], [5.718, 0.02, 5.846], [2.946, 6.941, 5.496], [8.877, 3.584, 17.616], [4.113, 9.921, 16.851], [5.737, 9.662, 20.742], [2.167, 5.73, 16.994], [0.717, 8.348, 15.35], [5.734, 4.415, 20.743], [0.652, 8.301, 18.137], [7.487, 4.089, 22.554], [7.486, 9.34, 22.555], [3.984, 5.529, 21.037], [0.229, 9.912, 12.604], [0.437, 0.494, 18.904], [9.444, 1.833, 18.4], [9.235, 9.663, 20.738], [0.493, 1.647, 22.502], [7.485, 10.778, 21.028], [0.424, 4.458, 17.167], [2.232, 1.8, 18.392], [7.486, 4.88, 17.003], [9.238, 1.688, 20.547], [3.987, 1.647, 22.501], [2.233, 4.416, 20.744], [3.886, 3.004, 18.714], [1.09, 0.359, 14.958], [3.987, 10.777, 21.029], [4.072, 0.458, 18.919], [0.484, 4.087, 22.562], [9.701, 1.101, 16.617], [2.57, 0.3, 12.54], [5.736, 6.939, 20.552], [2.235, 8.193, 22.133], [7.462, 5.923, 18.844], [2.235, 2.94, 22.129], [3.958, 4.471, 17.206], [9.236, 2.942, 22.13], [7.365, 4.764, 15.059], [0.399, 9.95, 16.635], [0.481, 9.34, 22.556], [0.486, 5.527, 21.036], [9.352, 7.297, 18.445], [5.165, 1.089, 16.63], [2.238, 1.693, 20.541], [6.102, 9.096, 17.211], [2.191, 7.065, 18.455], [3.981, 4.087, 22.557], [5.681, 7.274, 18.458], [1.836, 9.246, 13.963], [9.239, 4.412, 20.743], [7.478, 1.65, 22.499], [0.408, 5.856, 18.938], [0.492, 6.899, 22.505], [0.484, 10.779, 21.028], [5.716, 6.173, 16.823], [2.24, 6.943, 20.549], [2.234, 9.667, 20.747], [9.235, 6.939, 20.552], [7.487, 6.899, 22.507], [5.984, 3.621, 17.528], [5.52, 1.877, 18.392], [5.734, 1.689, 20.543], [3.987, 9.336, 22.555], [5.736, 8.191, 22.134], [7.486, 0.563, 18.609], [0.579, 3.02, 18.64], [9.236, 8.195, 22.131], [4.051, 5.834, 18.899], [3.816, 8.221, 18.018], [5.734, 2.942, 22.127], [7.488, 5.529, 21.034], [3.986, 6.896, 22.511], [2.267, 10.66, 17.188], [2.286, 3.2, 16.828], [4.106, 4.479, 15.227], [0.148, 1.958, 15.109], [5.577, 5.895, 14.396], [3.638, 9.583, 14.957], [4.048, 1.374, 13.871], [8.879, 9.098, 17.158], [8.993, 4.219, 14.382], [10.294, 9.921, 9.39], [7.185, 9.75, 11.646], [0.152, 3.948, 15.313], [9.532, 8.593, 12.179], [2.203, 4.064, 15.013], [9.944, 6.989, 14.983]]}, "run_times": ["melt and quench of 2 cells with the learned potential PET-MAD, 64 runs (157 atoms): 3,296 to 5,521 s each on 4 vCPUs (AMD EPYC, Intel Xeon).", "r²SCAN relaxation, 126 runs (157 atoms): 100 to 691 s each on 16 vCPUs (AMD EPYC, Intel Xeon).", "HSE06 single point, 4 runs (157 atoms): 333 to 671 s each on 16 vCPUs (AMD EPYC, Intel Xeon)."]}